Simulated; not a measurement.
{"formula": "RhSb", "space_group": "Pnma", "property": "surface energy and work function", "of": {"face": "(0 0 1)", "termination": "Sb, with Rh at 0.68 Å beneath it as cut"}, "method": {"name": "r²SCAN on a slab", "program": "dft", "known_error": "In our r²SCAN tests, work functions were 0.2 eV too low on average and up to 0.7 (37 faces of 16 crystals), and five elements' mean surface energies within 21% of measurement; compounds' are untested."}, "notes": ["The surface stress is rough: in our test on one face of a metal, it went from 0.8 to 1.9 N/m with the mesh and the thickness.", "The cut breaks 17.2 Rh–Sb (2.60 to 2.78 Å) and 8.6 Rh–Rh (3.17 Å) bonds per nm², for the two new faces together.", "The slab is bare and stoichiometric. A learned potential (PET-OMat) chose its cut and starting positions, from which r²SCAN relaxed it. A reconstruction may have been missed, and no other thickness was tried.", "The values leave out spin–orbit coupling."], "values": {"surface_energy_J_per_m2": 1.02, "work_function_eV": 4.68, "tensile_surface_stress_averaged_over_directions_N_per_m": 1.9, "outer_atoms_move_out_from_slab_middle_A": {"Sb": 0.07}}, "structure": {"cell": {"a": 6.005, "b": 3.876, "c": 6.403}, "sites": [["Rh", "4c", 0.0051, 0.25, 0.1961], ["Sb", "4c", 0.1978, 0.25, 0.5901]], "relaxed_in": "r²SCAN", "starting_structure": "a measured one from the Crystallography Open Database", "slab": {"atoms": 16, "thickness_A": 12.8, "surface_cell": {"a": 3.88, "b": 6.0, "gamma": 90.0}}}, "ground_state": {"method": "r²SCAN", "program": "dft", "energy_above_hull_meV_per_atom": 0, "magnetic_order": "none"}, "run_times": {"this_property": ["The learned potential PET-OMat, screening and relaxations of candidate slabs, 3 runs (at most 112 atoms): from 27 s (1 face) to 1.9 min (13 faces) on 16 vCPUs (AMD EPYC), summing to 2.8 min.", "r²SCAN relaxation in a fixed cell, 3 runs (cell with vacuum): from 1.7 min (16 atoms, 60 k-points, 4 steps) to 5.2 min (24 atoms, 50 k-points, 5 steps) on 16 vCPUs, summing to 10 min.", "r²SCAN single point, 6 runs: from 20 s (8 atoms, 1,386 k-points) to 91 s (24 atoms, 98 k-points, cell with vacuum) on 16 vCPUs, summing to 5.0 min.", "Together these used 4.9 vCPU-hours.", "These runs were for 3 cuts of its faces together."]}}